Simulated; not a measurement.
{"formula": "V3W6Mo", "space_group": "P-1", "property": "Bader charges", "method": {"name": "r²SCAN, with Bader's analysis of the density", "program": "our DFT code", "known_error": "In our tests on over 100 crystals, our DFT code's and VASP's mean charges of an element differed by 0.01 e in the median, and by about 0.3 e at most, in perchlorates, where our DFT code's match a calculation with all the electrons."}, "notes": ["Sites are numbered by element in the order of the structure's list, and are given only where an element's atoms differ by 0.05 e or more.", "A Bader charge is not an oxidation state: in a salt it's usually smaller, and in an alloy it also counts how the atoms share the space.", "Our own script averages the atoms' charges, and gives any maximum of the density on a bond between two like atoms of a non-metal or metalloid to those atoms.", "Electrons between the atoms, as in an electride, count as an atom's unless the density has a maximum there.", "The values leave out spin–orbit coupling."], "structure": {"cell": {"a": 2.716, "b": 9.191, "c": 12.685, "alpha": 105.62, "beta": 94.16, "gamma": 95.55}, "sites": [["V", "2i", 0.1028, 0.1234, 0.1756], ["V", "2i", 0.2996, 0.1228, 0.7751], ["V", "2i", 0.2999, 0.3768, 0.5241], ["W", "2i", 0.0978, 0.6251, 0.6727], ["W", "2i", 0.0992, 0.8729, 0.4245], ["W", "2i", 0.1008, 0.3736, 0.9232], ["W", "2i", 0.3025, 0.8777, 0.0268], ["W", "2i", 0.3053, 0.6266, 0.277], ["W", "2i", 0.4995, 0.1242, 0.3732], ["Mo", "2i", 0.4984, 0.6291, 0.8741]], "relaxed_in": "r²SCAN", "starting_structure": "a calculated one from the Alexandria database"}, "values": {"mean_charges_e": {"V": 0.72, "W": -0.36, "Mo": 0.01}, "charges_of_unlike_sites_e": {"W1": -0.49, "W2": -0.26, "W3": -0.19, "W4": -0.49, "W5": -0.29, "W6": -0.45}, "mean_basin_volumes_Å3": {"V": 10.9, "W": 17.2, "Mo": 15.2}}, "ground_state": {"method": "r²SCAN", "program": "our DFT code", "energy_above_hull_meV_per_atom": 23, "magnetic_order": "none"}, "run_times": {"this_property": ["Our DFT code, r²SCAN single point with Bader charges (20 atoms, 336 k-points): 56 s on 16 vCPUs (AMD EPYC)."]}}